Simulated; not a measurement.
{"material": "amorphous Ta₅₀Bi₄₅Ge₅ oxide", "nominal_atomic_percent": {"Bi": 14.88, "Ge": 1.65, "O": 66.94, "Ta": 16.53}, "how_its_cells_were_made": "The learned potential PET-MAD-S 1.6 cooled 6 melts of about 102 atoms (starting temperature 4000 to 4400 K) at 88 to 98 K/ps, with its pressure corrected to DFT's, to 45% of their starting temperature, and then to 300 K in a few ps. VASP, in r²SCAN+rVV10 without spin, then relaxed each glass's atoms and volume at 0 K. Springs kept the hot anions from pairing. So fast a quench leaves more disorder than a real glass has, and the composition may really crystallise or unmix.", "cell": "Number 2 of 6. One cell's values scatter about the glass's.", "atoms_in_the_cell": {"Bi": 15, "Ge": 1, "O": 67, "Ta": 17}, "structure": {"method": "A learned potential's quench, last relaxed in r²SCAN+rVV10 by our DFT code.", "cubic_cell_side_angstrom": 11.523, "positions_angstrom": {"Bi": [[5.37, 7.14, 3.77], [0.03, 10.54, 5.14], [1.5, 7.63, 10.49], [1.69, 1.15, 1.08], [5.25, 2.41, 6.89], [7.47, 8.48, 6.58], [9.57, 8.82, 0.1], [10.15, 3.46, 10.05], [6.61, 3.73, 11.26], [3.14, 10.41, 7.82], [10.72, 3.16, 6.53], [11.06, 4.18, 2.0], [3.64, 4.13, 9.45], [8.32, 3.02, 3.72], [5.73, 7.82, 11.0]], "Ge": [[8.08, 0.45, 6.09]], "O": [[3.68, 9.6, 3.67], [11.44, 6.37, 6.79], [1.74, 3.97, 4.88], [2.78, 7.2, 2.92], [6.02, 2.51, 2.12], [9.71, 2.96, 0.76], [5.04, 0.67, 3.29], [9.13, 6.03, 4.79], [9.61, 10.35, 10.04], [3.73, 1.95, 5.11], [4.64, 10.59, 9.25], [6.8, 1.02, 7.11], [4.49, 4.19, 0.47], [4.37, 0.88, 0.4], [9.82, 10.79, 4.04], [2.32, 0.16, 10.31], [9.57, 8.52, 6.23], [8.26, 4.3, 9.63], [8.1, 6.74, 7.8], [5.5, 10.23, 0.43], [6.88, 10.66, 2.56], [3.17, 2.13, 8.5], [5.54, 3.28, 9.53], [6.9, 5.82, 3.14], [9.18, 10.48, 1.44], [10.05, 6.35, 10.1], [4.28, 4.86, 3.38], [2.75, 10.37, 1.22], [5.23, 7.21, 8.83], [0.44, 1.67, 5.73], [2.1, 0.14, 4.51], [0.7, 8.43, 5.46], [2.82, 6.45, 5.67], [5.7, 6.95, 6.02], [4.5, 10.97, 6.23], [1.05, 8.19, 1.01], [6.71, 5.87, 10.84], [0.23, 0.33, 8.66], [7.38, 8.26, 4.3], [9.2, 11.16, 7.22], [9.47, 5.68, 1.79], [9.89, 8.18, 3.58], [0.6, 3.07, 8.29], [2.0, 4.87, 2.25], [7.4, 0.92, 0.42], [3.08, 2.4, 2.82], [1.01, 8.83, 8.25], [11.24, 0.51, 0.66], [7.52, 10.65, 5.08], [2.47, 6.42, 8.33], [1.31, 2.61, 10.88], [0.3, 6.21, 3.99], [10.29, 3.71, 3.85], [0.62, 2.04, 2.86], [0.77, 9.86, 3.22], [8.92, 1.86, 5.43], [4.9, 6.92, 1.41], [2.73, 6.08, 11.28], [3.21, 8.85, 10.61], [7.9, 8.09, 10.43], [6.02, 3.07, 4.96], [8.07, 8.23, 1.84], [3.38, 8.48, 7.01], [8.95, 1.35, 2.62], [4.4, 4.77, 7.51], [9.39, 1.42, 10.39], [9.7, 2.15, 8.12]], "Ta": [[9.9, 0.26, 8.88], [3.86, 10.67, 11.01], [1.74, 2.15, 4.36], [8.31, 6.3, 9.58], [8.55, 6.72, 2.99], [3.94, 11.24, 4.49], [3.58, 5.54, 1.33], [1.46, 7.51, 7.08], [4.34, 6.67, 7.33], [2.09, 9.0, 2.35], [10.51, 7.22, 5.28], [8.38, 9.82, 3.32], [9.41, 0.9, 0.89], [1.51, 1.71, 9.25], [2.05, 5.71, 4.06], [4.79, 2.94, 3.48], [5.95, 0.4, 1.44]]}}, "density": {"method": "The volume that VASP's r²SCAN+rVV10 gave after the learned potential's quench.", "known_error": "It was 4% from the measured density (root mean square) in 45 oxide glasses and dense films.", "g_per_cm3": 7.98}, "thermal_conductivity": {"method": "Calculated by the harmonic theory of Allen and Feldman, in r²SCAN+rVV10 without spin, by our plane-wave PAW DFT code. That relaxed the cell's atoms again at its volume, to 0.003 eV/Å, and found its force constants by perturbation theory, at 500 eV and Γ. They were interpolated to 4×4×4 wavevectors, with the long-ranged forces of the Born charges. A mode's diffusivity sums its couplings to the others by the heat flux, and we gave that sum's delta function a Gaussian's standard deviation of 0.95 meV, which is four spacings of the lower half of the modes. The modes have Bose–Einstein statistics, and the structure is frozen at every temperature. Anharmonicity, the long free paths of sound waves, any electrons' heat and a film's interfaces are left out.", "known_error": "It usually reads low, and it failed its check on films. For about 55 bulk oxide glasses at room temperature, it gave a median 0.8 of the measured value, and 0.65 to 1.1 for eight in ten. About a quarter of those were measured as diffusivities, which we multiplied by our own heat capacities. For 19 oxide and nitride films the median was 0.8 too, but that range was 0.5 to 1.6, and it predicted the changes between one laboratory's films no better than assuming none. In–Zn and In–Ga–Zn oxides read 0.45 to 0.75, and no oxide of Hf or Zr could be checked. Other temperatures are nearly unchecked, and the cold values can be much lower still, as Si₃N₄'s was at 100 K.", "cautions": ["Some of these results are doubtful; see the notes after them."], "at_300_k_w_per_m_k": 0.54, "along_x_y_and_z_at_300_k_w_per_m_k": [0.534, 0.505, 0.582], "by_temperature_w_per_m_k": {"100 K": 0.289, "150 K": 0.379, "200 K": 0.449, "250 K": 0.502, "300 K": 0.54, "400 K": 0.59, "500 K": 0.619, "600 K": 0.636}, "notes_on_the_results": {"cautions": ["In this cell, some interpolated modes away from Γ are imaginary, and are left out."]}}, "dielectric_response": {"method": "Perturbation theory in r²SCAN+rVV10 by our DFT code, on a shifted 2×2×2 mesh, with the ions' part from the harmonic modes at Γ. One soft mode can dominate that part in a cell.", "known_error": "These weren't themselves checked against measurements. In 356 oxide cells both constants were a median 2% above those of a method in VASP, whose static constant erred by about 25% against measured oxides. That one was 1.6 to 1.8 times too high for five of nine films with much La or Zr, and only 0.4 to 0.6 of the four highest measured constants, those of Nb₂O₅, SrTa₂O₆, LaLuO₃ and a bismuth borate.", "electronic_dielectric_constant": 4.55, "static_dielectric_constant": 22.3, "mean_born_charges_e": {"Bi": 4.26, "Ge": 3.86, "O": -2.47, "Ta": 5.76}}, "run_times": ["r²SCAN+rVV10 relaxation, perturbation theory with a field and Allen–Feldman sums in our DFT code (100 atoms): 861 s on 16 vCPUs (AMD EPYC)."]}